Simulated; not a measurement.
{"formula": "TiP2Se6", "space_group": "R3", "property": "Pockels effect", "method": {"name": "r²SCAN perturbation theory for χ⁽²⁾, the Raman tensors and the Born charges, and r²SCAN+rVV10 finite displacements for the vibrations at Γ, in a clamped cell at 0 K and at low optical frequency", "program": "The DFT code, with our own scripts for combining those by Veithen, Gonze and Ghosez's formula", "known_error": "In our tests on three crystals whose gaps in r²SCAN are under 1.5 eV, CdSe's r was 0.9 times the measured one, GaAs's 1.4 times, and CuCl's had the wrong sign."}, "notes": ["r is in Voigt's notation, with x along a and z along c. Symmetry gives the entries that aren't listed, and all change sign in the inverted crystal.", "Each largest value is over all polarisations of the light and directions of the field. The field's sense, which isn't given, is the one that makes r positive, and its parts' signs follow that.", "A field E changes the refractive index n by −n³rE/2.", "The remaining notes are on the crystal's structure and ground state.", "The gap in r²SCAN+rVV10 is typically 20 to 30% too narrow, by our tests."], "structure": {"cell": {"a": 6.348, "c": 19.896}, "sites": [["Ti", "3a", 0, 0, 0], ["P", "3a", 0, 0, 0.2775], ["P", "3a", 0, 0, 0.3873], ["Se", "9b", 0.0178, 0.3722, 0.7506], ["Se", "9b", 0.0202, 0.6453, 0.5817]], "relaxed_in": "r²SCAN+rVV10", "starting_structure": "a calculated one from the Alexandria database"}, "values": {"largest_r_pm_per_V": 2.76, "largest_n3r_pm_per_V": 90.8, "largest_n3r_over_the_permittivity_along_the_field_pm_per_V": 6.13, "of_the_largest_r": {"light_polarised": "at θ = 81° from z and φ = 57° from x", "field": "at θ = 88° from z and φ = −22° from x", "electrons_part_pm_per_V": 0.43, "ions_part_pm_per_V": 2.33, "clamped_permittivity_along_the_field": 15.2, "vibrations_that_give_most": [{"frequency_cm-1": 246, "part_pm_per_V": 1.59, "kinetic_energy": "78% on Ti and 21% on Se"}, {"frequency_cm-1": 127, "part_pm_per_V": 0.65, "kinetic_energy": "92% on Se"}]}, "of_the_largest_n3r_over_the_permittivity": {"light_polarised": "at θ = 86° from z and φ = 56° from x", "field": "at θ = 55° from z and φ = −19° from x", "refractive_index": 3.213, "r_pm_per_V": 2.31, "electrons_part_pm_per_V": 0.38, "ions_part_pm_per_V": 1.93, "clamped_permittivity_along_the_field": 12.5, "vibrations_that_give_most": [{"frequency_cm-1": 246, "part_pm_per_V": 1.32, "kinetic_energy": "78% on Ti and 21% on Se"}, {"frequency_cm-1": 127, "part_pm_per_V": 0.45, "kinetic_energy": "92% on Se"}]}, "r_pm_per_V": {"r22": -2.68, "r33": -1.51, "r41": 0.46, "r13": 0.13, "r11": -0.09, "r51": 0.08}, "electrons_parts_pm_per_V": {"r22": -0.44, "r33": -1.49, "r41": 0.0, "r13": 0.05, "r11": -0.04, "r51": 0.08}, "ions_parts_pm_per_V": {"r22": -2.24, "r33": -0.02, "r41": 0.46, "r13": 0.08, "r11": -0.05, "r51": 0.01}, "refractive_indices_for_light_polarised": {"across c": 3.218, "along c": 2.488}}, "ground_state": {"method": "r²SCAN+rVV10", "program": "dft", "energy_above_hull_meV_per_atom": 0, "magnetic_order": "none"}, "notes_on_the_results": {"notes": ["The electrons' response keeps r²SCAN's own gap, which is about 1.4 eV on its k-mesh, though a mesh can miss the band edges. The cell is clamped, as above its acoustic resonances, so the part that a piezoelectric strain adds is left out.", "The product n³r is largest for about the same light and field as r."]}, "run_times": {"this_property": ["r²SCAN DFPT Raman tensors and χ⁽²⁾ with their ground state (9 atoms, 4×4×4 k-mesh, further k-points of its own for the field's response): 90 s on 16 vCPUs (AMD EPYC).", "r²SCAN+rVV10 finite-difference Γ-point phonons with their ground state (9 atoms, 100 k-points): 85 s on 16 vCPUs (AMD EPYC).", "r²SCAN DFPT permittivity and Born charges with their ground state (9 atoms, 100 k-points, further k-points of its own for the field's response): 24 s on 16 vCPUs (AMD EPYC).", "Together these used 53 vCPU-minutes."]}}